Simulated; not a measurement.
{"formula": "ZrTaMn2", "space_group": "P4/mmm", "property": "electric field gradients and quadrupole couplings", "method": {"name": "r²SCAN", "program": "dft", "known_error": "In our tests on 74 crystals, none a known magnet or with a U, 83 quadrupole couplings lay typically 10% from the measured ones, but small ones can be far off, and in four salts with nearly degenerate d orbitals Fe's Mössbauer splittings were mostly 1.6 to 3 times too large."}, "notes": ["The gradients are for atoms at rest. Vzz is the tensor's principal value of largest size. A coupling is the size of eQVzz/h, for the isotope's tabulated quadrupole moment Q (Stone, IAEA, INDC(NDS)-0833, 2021).", "Spin–orbit coupling is left out, which can move the gradients at and beside Ta. In our tests it moved some heavy elements' by next to nothing, and Bi's in Bi₂Se₃ by over half.", "The gradients are those of the magnetic state, whose order, uneven filling of the orbitals or slight distortion can give a site a gradient or an asymmetry that the structure's symmetry forbids. Where it makes a site's atoms differ, the largest is given. An NQR line leaves out the hyperfine field of that order, which would split it.", "The remaining notes are on the crystal's structure and ground state.", "r²SCAN can give a metal moments that are too large, or that the real one lacks, and can choose the wrong order."], "caution": "Some of these results are doubtful; see the notes after them.", "structure": {"cell": {"a": 3.102, "c": 6.258}, "sites": [["Zr", "1a", 0, 0, 0], ["Ta", "1b", 0, 0, 0.5], ["Mn", "2h", 0.5, 0.5, 0.2643]], "relaxed_in": "r²SCAN", "starting_structure": "a calculated one from the Alexandria database"}, "values": {"sites": {"Zr": {"Vzz_1e21_V_per_m2": -2.45, "asymmetry": 0.0, "isotope": "91Zr", "quadrupole_coupling_size_MHz": 10.4, "highest_NQR_line_MHz": 3.13}, "Ta": {"Vzz_1e21_V_per_m2": 2.91, "asymmetry": 0.0, "isotope": "181Ta", "quadrupole_coupling_size_MHz": 223, "highest_NQR_line_MHz": 47.8}, "Mn": {"Vzz_1e21_V_per_m2": 0.53, "asymmetry": 0.0, "Vzz_axis": "along c (towards a neighbouring Mn)", "isotope": "55Mn", "quadrupole_coupling_size_MHz": 4.24, "highest_NQR_line_MHz": 1.27}}}, "ground_state": {"method": "r²SCAN", "program": "dft", "energy_above_hull_meV_per_atom": 153, "magnetic_order": "ferromagnetic", "kind_of_order_is_decided_in_this_method": false}, "notes_on_the_results": {"notes": ["By Löwdin's projections, Mn's d orbitals hold 5.99 electrons, and dxy + dx²−y² − (dxz + dyz)/2 − dz² is +0.01, with z along the axis of Vzz. These counts move charge from anions to cations, so they compare only between sites with like neighbours, and to about 0.03 electron. A positive imbalance makes Vzz more positive, but uneven p orbitals, which aren't counted, often outweigh it.", "At Zr and Ta, a coarser mesh of k-points may change the gradient by up to a quarter, or by 0.04 × 10²¹ V/m² where it is small.", "The remaining notes are on the crystal's structure and ground state.", "Another structure of this formula, one built by analogy with a form of ZrTaTc₂, in space group I4/mmm, lies 6 meV per atom below the crystal.", "The magnetic order is undecided, since the lowest states are too close to rank with confidence."]}, "run_times": {"this_property": ["r²SCAN single point with electric field gradients, 2 runs (4 atoms, spin-polarised): 35 s (6,084 k-points) and 93 s (16,224 k-points) on 16 vCPUs (AMD EPYC).", "r²SCAN single point (4 atoms, 3,388 k-points, spin-polarised): 75 s on 4 vCPUs (AMD EPYC).", "Together these used 39 vCPU-minutes."]}}